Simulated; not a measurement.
{"formula": "Ba2Zn2O2TeSe", "space_group": "P3m1", "property": "Seebeck coefficient against doping and temperature", "of": {"carriers": "holes"}, "method": {"name": "Boltzmann equation at a constant relaxation time, on r²SCAN's bands with spin–orbit coupling", "program": "The DFT code and BoltzTraP2 26.3.1", "known_error": "In our only tests with gaps over 1 eV in r²SCAN, on three oxides and TiCoSb, whose gaps reach 2.2 eV, it fell short of all 14 measured coefficients, typically by a third. Our checks add no k-points between the lines that a note describes, so a value can occasionally be off by several times what they show, above all where many bands cross near an edge, as in a supercell."}, "notes": ["Each mass is that of one parabolic band with as many holes and the same conductivity or Seebeck coefficient.", "While one sign of carrier conducts, the coefficient depends on how the relaxation time changes with energy, and not on its length. The second set of values has scattering in proportion to the density of states, which in doped crystals missed measurements by more, nearly always falling short, and sometimes had the wrong sign.", "Doping only moves the Fermi level in the static crystal's bands, which is crude at 10²¹ per cm³. Phonon drag and polarons are left out, and whether the crystal can be so doped or so heated isn't calculated.", "The remaining notes are on the crystal's structure and ground state.", "The gap of an oxide of Zn, Cd, In or tetravalent Sn in r²SCAN is often half the real one.", "With spin–orbit coupling a gap in r²SCAN is usually too narrow, so it needn't be nearer the real one than the gap without."], "caution": "Some of these results are doubtful; see the notes after them.", "structure": {"cell": {"a": 4.248, "c": 12.517}, "sites": [["Ba", "1a", 0, 0, 0], ["Ba", "1b", "1/3", "2/3", 0.4819], ["Zn", "1c", "2/3", "1/3", 0.2711], ["Zn", "1c", "2/3", "1/3", 0.7892], ["O", "1c", "2/3", "1/3", 0.4217], ["O", "1c", "2/3", "1/3", 0.9403], ["Te", "1a", 0, 0, 0.7044], ["Se", "1b", "1/3", "2/3", 0.2038]], "relaxed_in": "r²SCAN", "starting_structure": "a calculated one from the Open Quantum Materials Database"}, "values": {"net_doping_per_cm3": [1e+18, 1e+19, 1e+20, 1e+21], "seebeck_coefficient_microvolt_per_K": {"300 K": [425, 227, 54, null], "600 K": [487, 289, 103, null], "900 K": [529, 333, 145, 68]}, "seebeck_coefficient_with_scattering_by_density_of_states_microvolt_per_K": {"300 K": [412, 213, 32, null], "600 K": [464, 265, 71, null], "900 K": [495, 299, 103, 13]}, "seebeck_coefficient_by_axis_microvolt_per_K": {"a": {"300 K": [425, 227, 54, null], "600 K": [487, 289, 103, null], "900 K": [529, 333, 145, 68]}, "c": {"300 K": [null, null, null, null], "600 K": [null, null, null, null], "900 K": [null, null, null, null]}}, "conductivity_over_relaxation_time_1e18_per_ohm_m_s": {"300 K": [0.074, 0.72, 5.7, null], "600 K": [0.062, 0.6, 5.0, null], "900 K": [0.052, 0.51, 4.3, 23]}, "conductivity_over_relaxation_time_by_axis_1e18_per_ohm_m_s": {"a": {"300 K": [0.11, 1.1, 8.5, null], "600 K": [0.092, 0.91, 7.4, null], "900 K": [0.077, 0.76, 6.5, 34]}, "c": {"300 K": [null, null, null, null], "600 K": [null, null, null, null], "900 K": [null, null, null, null]}}, "undoped_seebeck_coefficient_microvolt_per_K": {"600 K": -269, "900 K": -235}, "undoped_seebeck_coefficient_with_scattering_by_density_of_states_microvolt_per_K": {"600 K": -626, "900 K": -456}, "undoped_seebeck_coefficient_by_axis_microvolt_per_K": {"a": {"600 K": -243, "900 K": -223}, "c": {"600 K": -1122, "900 K": -770}}, "undoped_conductivity_over_relaxation_time_1e18_per_ohm_m_s": {"600 K": 3.1e-05, "900 K": 0.0025}, "undoped_conductivity_over_relaxation_time_by_axis_1e18_per_ohm_m_s": {"a": {"600 K": 4.4e-05, "900 K": 0.0037}, "c": {"600 K": 2.7e-06, "900 K": 0.00017}}, "undoped_carriers_of_each_sign_per_cm3": {"600 K": 190000000000000.0, "900 K": 1.7e+16}, "fermi_level_below_the_valence_band_top_eV": {"300 K": [-0.08, -0.01, 0.11, null], "600 K": [-0.2, -0.07, 0.1, null], "900 K": [-0.33, -0.15, 0.07, 0.49]}, "conductivity_mass_in_electron_masses": {"300 K": [0.38, 0.39, 0.5, null], "600 K": [0.46, 0.47, 0.57, null], "900 K": [0.55, 0.56, 0.65, 1.2]}, "seebeck_mass_in_electron_masses": {"300 K": [0.59, 0.56, 0.39, null], "600 K": [0.48, 0.47, 0.4, null], "900 K": [0.44, 0.44, 0.42, 0.78]}, "highest_power_factor_over_relaxation_time_1e10_W_per_m_K2_s": {"300 K": 4.0, "600 K": 6.8, "900 K": 10}, "doping_at_that_power_factor_per_cm3": {"300 K": 2e+19, "600 K": 4e+19, "900 K": 1e+21}, "seebeck_coefficient_at_that_power_factor_microvolt_per_K": {"300 K": 175, "600 K": 179, "900 K": 68}, "with_a_coefficient_of_at_least_100_microvolt_per_K": {"highest_power_factor_over_relaxation_time_1e10_W_per_m_K2_s": {"900 K": 9.4}, "doping_at_that_power_factor_per_cm3": {"900 K": 7e+19}, "seebeck_coefficient_at_that_power_factor_microvolt_per_K": {"900 K": 177}}, "gap_of_these_bands_eV": 1.22}, "ground_state": {"method": "r²SCAN", "program": "dft", "energy_above_hull_meV_per_atom": 43, "magnetic_order": "none"}, "notes_on_the_results": {"notes": ["The bands have a gap of 1.22 eV, against a gap of 1.48 eV without spin–orbit coupling.", "The sums count the calculated bands' states within 1.2 eV of the band edges, with BoltzTraP2's limit on the Fermi function's argument (fd._FD_XMAX) set to 60. For the second set, our script finds the mean squared velocity at each energy in bins of 0.005 meV, on up to eight randomly shifted k-meshes.", "BoltzTraP2 interpolated the bands from 425 k-points that symmetry leaves distinct, and misses further points near the edges by about 1 meV. The crystal's lattice planes lie up to 12.5 Å apart, so each k-point near a band edge was put on a line of 16 across the zone, at right angles to those planes. As a check, the sums were repeated with lines of half as many, and with a Fourier series that is smoother from one line to the next, each time with other random shifts. That changes the given tables of Seebeck coefficients and conductivities by 4% or less, with a coefficient's size taken as at least 86 μV/K and at most 500. Any that it changes by over 5%, or doesn't give, is null, as is an axis's coefficient wherever its conductivity is. So is any mass or power factor that rests on one, or itself changes by over 10%, or whose best doping isn't settled.", "The undoped values hang on the gap, and the coefficient above all on the assumption that electrons and holes have the same relaxation time. At 600 and 900 K they hold only for a perfect crystal, since a real one's defects can outnumber so few carriers. At 300 K so few carriers cross the gap that they aren't given.", "A Seebeck coefficient is also null where the Fermi level would lie over 0.5 eV beyond the gap, which wasn't calculated.", "The values without an axis are for grains of all orientations side by side. It can conduct under 5% as well along c as it does at best, so the coefficient there is of little use, and a few carriers of the other sign can set it.", "The highest power factor is sought among the dopings of 10¹⁷ to 10²¹ per cm³ that give the coefficient the carriers' own sign, and leave the Fermi level within 0.5 eV of the gap. At 900 K it is still rising at one of those limits. At 900 K its coefficient is under 100 μV/K in size, so the carriers' own conduction of heat would leave a poor thermoelectric."]}, "run_times": {"this_property": ["r²SCAN+SOC single point with band energies, 3 runs (8 atoms, 54 k-points): from 11 s (bands at 38 k-points) to 16 s (bands at 27 k-points) on 16 vCPUs, summing to 40 s.", "r²SCAN+SOC single point with band energies (8 atoms, 54 k-points, bands at 12 k-points): 41 s on 4 vCPUs (Intel Xeon).", "r²SCAN+SOC single point with band energies, 2 runs (8 atoms, 54 k-points, bands at 171 k-points): 3.3 to 3.4 min each on 4 vCPUs (Intel Xeon).", "BoltzTraP2, band interpolation and Boltzmann transport, 3 runs (8 atoms, 8 bands): from 40 s to 51 s (both of those: 425 irreducible k-points) on 4 vCPUs (Intel Xeon), summing to 2.3 min.", "Together these used 50 vCPU-minutes."]}}